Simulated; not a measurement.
{"material": "amorphous SiO₂/largely crystalline HfO₂ with an oxide layer of 50% Ba and 50% Pa", "family": "dipole layers between amorphous silica and largely crystalline hafnia", "design": {"dopant": "Ba", "codopant": "Pa", "share": 50}, "added_cations_1e14_per_cm2": {"Ba": 3.63, "Pa": 3.63}, "method": "Learned potentials made this structure. NEP89 quenched the two films, and PET-MAD relaxed them, and then, with every mass set to 25 u, melted the middle of the stack at 5000 K, held it at 3200 K for 4.5 ps, cooled it to 1400 K in 9 ps and then to 100 K, and relaxed it. r²SCAN at 500 eV (PAW, Γ point, dipole correction) then relaxed it for up to 12 steps, towards 0.12 eV/Å. Atoms tagged 0 stayed where the potentials put them, and those tagged 2 moved as one body. The undoped stacks' and crystalline oxides' values were calculated beforehand in the DFT code, with the same PAW files. A threshold shift is the vacuum step of a blank, which is the same stack with a layer of HfO₂, less this stack's.", "check_against_measurements": "This method missed its check: for six elements, differences between mean shifts were 0.32 V off, where 0.25 was allowed and predicting no change gives 0.44. That supports a large change's direction, and not its size. The other quantities are unchecked. No measured shift was compared for Ba. No measured shift was compared for Pa.", "limits": "There is no silicon channel, gate metal or fixed charge, and the layer was put at the interface by hand. The potentials have no explicit long-range electrostatics. PET-MAD's energies favour large dipoles more than r²SCAN's do, so it probably exaggerates differences between layers. The slab's free faces can set its gap. The melt's height is fixed by an assumed volume for each oxide, which the added thickness mostly repeats.", "note": "This is one small glass. Its step scatters from glass to glass by 0.6 to 1.2 V, depending on the layer, so only the mean of many is a prediction. A state's shares are as the DFT code divides it among the atoms, and another division would give other shares.", "zero_of_the_shifts": "The blank only adds HfO₂ to HfO₂, which should shift nothing, yet its vacuum step lies 0.26 ± 0.05 V from that of the stack with no layer, for an unknown cause. So the zero of these shifts is unsure by about that much, and those from the blank were mostly more negative than the measured ones.", "threshold_shift_of_all_cells_V": {"mean": -0.665, "standard_error": 0.073, "cells": 128, "mean_from_the_stack_with_no_layer": -0.401}, "r2SCAN": {"vacuum_step_hafnia_less_silica_eV": -0.511, "slab_gap_eV": 2.123, "highest_filled_state_shares": {"O": 0.92, "Si": 0.04, "Hf": 0.01, "Ba": 0.01, "Pa": 0.02}, "lowest_empty_state_shares": {"O": 0.15, "Si": 0.0, "Hf": 0.01, "Ba": 0.0, "Pa": 0.84}, "threshold_shift_V": -1.179, "largest_force_left_eV_per_angstrom": 0.068, "dopants": {"Ba": {"effective_coordination_number": 6.3, "oxygen_bond_angstrom": 2.726, "share_of_its_oxygens_on_Si": 0.73, "share_of_its_oxygens_on_Hf": 0.23}, "Pa": {"effective_coordination_number": 5.54, "oxygen_bond_angstrom": 2.168, "share_of_its_oxygens_on_Si": 0.17, "share_of_its_oxygens_on_Hf": 0.78}}, "Si_O_Si_bridges": 43, "oxygens_on_one_Si": 10, "O_O_bonds": 0}, "structure_from_the_learned_potentials": {"cell_angstrom": [10.5, 10.5, 30.0], "elements": "O O O O O O O O O Si O O Si Si O Si Si Si O O O O O O O Si O O O O O Si O O O O O O O O O O Si Si Si O Si O O O Si O O O Si Si O O Si Si Si O Si O Si Si O O Si O Si Si O Hf O O O O O O O Hf Hf O O O Hf Hf O Hf O O O Hf Hf O Hf O O O Hf O O O O O O Hf O O O O Hf O O Hf O Hf Hf O O O O Hf O Hf O O O O O Hf O Hf Hf O Hf Hf O Hf O Hf O O O O O Ba O O Ba Ba Pa O O O O O Ba Pa O O Pa Pa O O", "tags": "1001000100101011101011011101100011011110001100100000001011101111101100002221211212211121211222111111121212112122211111221221121112222212212221221111111111111111111111", "positions_angstrom": [[2.529, 2.434, 10.372], [7.977, 2.748, 7.087], [0.426, 9.484, 7.67], [0.152, 1.516, 13.59], [2.584, 2.646, 5.96], [4.185, 0.449, 6.421], [9.515, 9.741, 5.483], [1.496, 5.677, 10.015], [2.039, 4.202, 7.986], [7.746, 1.691, 8.283], [1.404, 8.25, 10.754], [6.371, 1.012, 7.826], [2.512, 0.982, 9.695], [0.568, 9.525, 6.043], [5.514, 3.595, 14.191], [5.257, 5.002, 9.961], [1.538, 6.714, 11.281], [9.56, 9.828, 8.457], [6.469, 10.405, 10.524], [1.297, 8.131, 5.546], [8.66, 5.961, 10.396], [3.909, 0.289, 9.994], [8.597, 4.931, 5.846], [10.431, 9.641, 12.518], [7.623, 2.143, 9.845], [3.292, 3.183, 11.642], [0.085, 3.268, 6.458], [8.289, 6.841, 12.958], [5.567, 6.15, 11.066], [8.351, 9.051, 7.702], [9.152, 0.88, 8.287], [5.559, 10.349, 7.079], [6.21, 7.667, 15.57], [9.274, 4.349, 12.461], [2.138, 6.81, 7.722], [1.219, 0.3, 10.414], [9.634, 9.363, 9.985], [6.437, 2.012, 12.228], [0.253, 6.404, 12.172], [9.245, 4.48, 8.43], [2.243, 1.184, 8.112], [7.773, 6.522, 7.797], [9.12, 5.892, 12.037], [4.566, 7.201, 11.811], [9.147, 3.828, 6.921], [1.614, 5.299, 5.663], [5.36, 2.176, 13.422], [8.038, 7.598, 5.46], [1.598, 0.23, 5.71], [6.657, 4.666, 9.057], [1.607, 3.85, 6.468], [4.051, 5.562, 8.98], [10.165, 6.702, 6.826], [6.602, 9.758, 5.939], [7.262, 1.189, 11.15], [1.216, 6.734, 6.386], [3.897, 2.067, 12.697], [3.987, 6.174, 15.613], [5.113, 9.716, 9.915], [2.69, 1.112, 6.543], [4.777, 7.536, 14.963], [3.036, 6.65, 11.86], [0.415, 9.486, 10.986], [4.685, 8.511, 10.861], [9.567, 0.416, 13.207], [8.066, 5.465, 8.977], [4.609, 3.792, 10.831], [8.688, 0.882, 11.858], [8.619, 6.443, 6.424], [5.19, 9.317, 8.311], [2.451, 5.576, 8.734], [8.099, 9.102, 6.09], [5.647, 3.998, 22.722], [4.178, 7.498, 24.11], [2.882, 2.251, 24.485], [4.303, 9.17, 20.484], [5.324, 9.248, 24.535], [7.063, 5.765, 20.834], [1.579, 4.194, 18.862], [8.177, 3.999, 22.532], [5.99, 2.429, 17.078], [6.764, 5.748, 23.013], [1.513, 2.251, 23.01], [1.777, 2.274, 20.817], [7.13, 0.648, 18.928], [4.397, 4.076, 18.576], [1.514, 9.25, 23.008], [0.14, 5.738, 18.231], [0.075, 2.248, 24.536], [3.195, 0.506, 20.409], [7.074, 3.948, 18.968], [2.883, 9.253, 24.482], [2.881, 5.754, 24.484], [4.177, 0.498, 24.112], [8.484, 3.978, 20.47], [4.24, 2.376, 20.58], [2.944, 4.075, 20.378], [4.591, 0.573, 18.876], [1.715, 7.317, 18.914], [1.295, 9.025, 17.017], [5.736, 2.245, 19.236], [2.927, 7.5, 22.525], [9.579, 9.172, 20.597], [5.322, 5.747, 24.535], [6.973, 7.608, 18.898], [8.132, 5.751, 24.489], [9.493, 3.826, 18.514], [2.619, 7.534, 16.958], [0.397, 4.0, 22.723], [9.761, 0.3, 18.675], [0.398, 7.5, 22.722], [0.076, 9.25, 24.535], [9.428, 7.499, 24.115], [8.605, 10.396, 14.428], [6.228, 9.806, 17.002], [5.82, 9.428, 19.082], [7.016, 9.332, 20.802], [0.54, 9.17, 18.998], [4.176, 3.997, 24.113], [8.178, 0.5, 22.531], [4.33, 5.813, 20.516], [8.134, 2.252, 24.49], [8.179, 7.498, 22.531], [8.027, 3.983, 17.066], [1.878, 5.756, 20.987], [6.765, 2.25, 23.015], [9.573, 5.698, 20.255], [7.003, 2.273, 20.899], [3.033, 3.002, 15.64], [2.927, 0.5, 22.526], [5.649, 0.5, 22.723], [9.43, 0.498, 24.114], [0.399, 0.5, 22.719], [1.513, 5.751, 23.009], [3.035, 7.479, 20.436], [5.324, 2.249, 24.54], [6.765, 9.249, 23.012], [8.496, 0.443, 20.412], [5.651, 7.499, 22.722], [9.427, 3.999, 24.117], [8.133, 9.252, 24.488], [8.493, 7.457, 20.332], [2.925, 4.0, 22.529], [0.075, 5.75, 24.538], [5.539, 1.0, 14.525], [9.291, 5.419, 16.623], [9.555, 2.219, 20.541], [0.576, 3.982, 14.494], [0.686, 2.112, 16.77], [1.905, 0.381, 18.887], [10.438, 3.054, 10.79], [8.591, 7.651, 15.213], [7.134, 0.751, 16.026], [2.14, 4.003, 12.337], [1.376, 6.041, 16.652], [8.338, 2.47, 15.832], [9.69, 7.591, 18.555], [4.895, 7.519, 13.332], [2.21, 0.433, 15.33], [4.577, 4.051, 16.089], [4.256, 7.549, 18.417], [3.609, 8.606, 15.466], [5.7, 5.876, 18.909], [0.552, 2.153, 18.713], [1.758, 9.196, 20.809], [6.367, 5.164, 16.819]]}, "structure_after_r2SCAN": {"cell_angstrom": [10.5, 10.5, 30.0], "elements": "O O O O O O O O O Si O O Si Si O Si Si Si O O O O O O O Si O O O O O Si O O O O O O O O O O Si Si Si O Si O O O Si O O O Si Si O O Si Si Si O Si O Si Si O O Si O Si Si O Hf O O O O O O O Hf Hf O O O Hf Hf O Hf O O O Hf Hf O Hf O O O Hf O O O O O O Hf O O O O Hf O O Hf O Hf Hf O O O O Hf O Hf O O O O O Hf O Hf Hf O Hf Hf O Hf O Hf O O O O O Ba O O Ba Ba Pa O O O O O Ba Pa O O Pa Pa O O", "tags": "1001000100101011101011011101100011011110001100100000001011101111101100002221211212211121211222111111121212112122211111221221121112222212212221221111111111111111111111", "positions_angstrom": [[2.515, 2.473, 10.352], [7.977, 2.748, 7.087], [0.426, 9.484, 7.67], [0.273, 1.741, 13.253], [2.584, 2.646, 5.96], [4.185, 0.449, 6.421], [9.515, 9.741, 5.483], [1.521, 5.698, 10.026], [2.039, 4.202, 7.986], [7.746, 1.691, 8.283], [1.419, 8.246, 10.774], [6.371, 1.012, 7.826], [2.539, 1.016, 9.687], [0.568, 9.525, 6.043], [5.563, 3.855, 13.862], [5.27, 5.017, 9.937], [1.578, 6.717, 11.306], [9.56, 9.828, 8.457], [6.504, 10.398, 10.496], [1.297, 8.131, 5.546], [8.689, 5.997, 10.359], [3.974, 0.393, 9.974], [8.597, 4.931, 5.846], [10.494, 9.734, 12.507], [7.61, 2.191, 9.808], [3.313, 3.229, 11.584], [0.085, 3.268, 6.458], [8.313, 7.037, 12.825], [5.582, 6.181, 11.015], [8.351, 9.051, 7.702], [9.152, 0.88, 8.287], [5.559, 10.349, 7.079], [6.396, 7.982, 15.381], [9.19, 4.444, 12.462], [2.138, 6.81, 7.722], [1.273, 0.291, 10.392], [9.665, 9.361, 9.983], [6.472, 2.054, 12.126], [0.284, 6.394, 12.188], [9.245, 4.48, 8.43], [2.243, 1.184, 8.112], [7.773, 6.522, 7.797], [9.103, 5.976, 12.004], [4.598, 7.259, 11.732], [9.147, 3.828, 6.921], [1.614, 5.299, 5.663], [5.415, 2.345, 13.297], [8.038, 7.598, 5.46], [1.598, 0.23, 5.71], [6.657, 4.666, 9.057], [1.607, 3.85, 6.468], [4.051, 5.562, 8.98], [10.165, 6.702, 6.826], [6.602, 9.758, 5.939], [7.288, 1.203, 11.082], [1.216, 6.734, 6.386], [3.924, 2.114, 12.64], [4.107, 6.577, 15.46], [5.122, 9.761, 9.888], [2.69, 1.112, 6.543], [4.965, 7.888, 14.782], [3.079, 6.695, 11.894], [0.453, 9.5, 10.968], [4.61, 8.533, 10.745], [9.685, 0.6, 13.061], [8.066, 5.465, 8.977], [4.642, 3.791, 10.785], [8.743, 0.925, 11.726], [8.619, 6.443, 6.424], [5.19, 9.317, 8.311], [2.451, 5.576, 8.734], [8.099, 9.102, 6.09], [5.838, 4.485, 22.288], [4.368, 7.986, 23.675], [3.073, 2.738, 24.05], [4.465, 9.66, 20.098], [5.515, 9.735, 24.1], [7.234, 6.257, 20.399], [1.727, 4.673, 18.436], [8.368, 4.487, 22.098], [6.189, 2.909, 16.735], [6.955, 6.235, 22.578], [1.704, 2.738, 22.575], [1.953, 2.751, 20.349], [7.307, 1.149, 18.447], [4.554, 4.528, 18.193], [1.705, 9.737, 22.573], [0.266, 6.19, 17.845], [0.266, 2.735, 24.102], [3.352, 0.976, 19.98], [7.225, 4.457, 18.589], [3.074, 9.74, 24.047], [3.072, 6.241, 24.049], [4.368, 0.985, 23.678], [8.662, 4.451, 20.051], [4.409, 2.855, 20.195], [3.117, 4.564, 19.942], [4.771, 1.06, 18.48], [1.847, 7.768, 18.503], [1.418, 9.454, 16.59], [5.886, 2.745, 18.859], [3.118, 7.987, 22.09], [9.754, 9.65, 20.177], [5.513, 6.234, 24.1], [7.136, 8.08, 18.519], [8.323, 6.238, 24.054], [9.642, 4.27, 18.108], [2.723, 7.945, 16.585], [0.588, 4.488, 22.288], [9.919, 0.77, 18.259], [0.589, 7.988, 22.287], [0.267, 9.737, 24.1], [9.619, 7.987, 23.68], [8.75, 10.72, 14.331], [6.39, 10.123, 16.682], [5.958, 9.88, 18.701], [7.198, 9.842, 20.374], [0.697, 9.65, 18.561], [4.367, 4.484, 23.678], [8.368, 0.987, 22.096], [4.497, 6.273, 20.092], [8.324, 2.739, 24.055], [8.37, 7.986, 22.096], [8.137, 4.416, 16.682], [2.049, 6.238, 20.549], [6.956, 2.737, 22.58], [9.739, 6.174, 19.838], [7.192, 2.734, 20.464], [3.162, 3.362, 15.38], [3.118, 0.987, 22.092], [5.84, 0.987, 22.288], [9.621, 0.985, 23.679], [0.59, 0.987, 22.284], [1.703, 6.238, 22.574], [3.197, 7.956, 20.009], [5.515, 2.736, 24.105], [6.956, 9.736, 22.578], [8.662, 0.917, 19.979], [5.842, 7.986, 22.287], [9.618, 4.486, 23.682], [8.324, 9.739, 24.053], [8.672, 7.945, 19.915], [3.116, 4.487, 22.094], [0.265, 6.237, 24.103], [5.653, 1.294, 14.495], [9.381, 5.853, 16.247], [9.732, 2.686, 20.114], [0.635, 4.281, 14.364], [0.835, 2.531, 16.395], [2.064, 0.846, 18.447], [10.432, 3.13, 10.817], [8.778, 8.064, 14.96], [7.338, 1.142, 15.908], [2.206, 4.113, 12.266], [1.439, 6.498, 16.228], [8.549, 2.829, 15.587], [9.835, 8.063, 18.124], [5.067, 7.698, 13.173], [2.416, 0.828, 14.956], [4.703, 4.421, 15.757], [4.41, 8.017, 18.087], [3.813, 9.006, 15.165], [5.88, 6.366, 18.523], [0.712, 2.623, 18.332], [1.932, 9.674, 20.369], [6.453, 5.549, 16.438]]}, "run_times": ["melt and quench of 2 cells with the learned potential PET-MAD, 64 runs (166 atoms): 2,533 to 7,048 s each on 4 vCPUs (AMD EPYC, Intel Xeon).", "r²SCAN relaxation, 128 runs (166 atoms): 292 to 1,799 s each on 16 vCPUs (AMD EPYC, Intel Xeon).", "HSE06 single point, 4 runs (166 atoms): 450 to 884 s each on 16 vCPUs (AMD EPYC, Intel Xeon)."]}